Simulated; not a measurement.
{"formula": "Ni2CoO4", "space_group": "Fd-3m", "property": "band gap", "method": {"name": "HSE06, without phonons or spin–orbit coupling", "program": "dft", "known_error": "In our tests HSE06 and r²SCAN disagreed on which magnets are half-metals, as on Co₂MnSi and Co₂FeSi, and we have no test of one spin's gap against measurement."}, "notes": ["HSE06 exaggerates a metal's splitting of the spins, and can make a half-metal of one that really has no such gap, or no moments.", "The calculation keeps the crystal's symmetry, so it could miss a gap that needs orbitals or charges to order, or atoms to pair.", "The remaining notes are on the crystal's structure and ground state.", "r²SCAN+U can choose the wrong magnetic order, or give one to a crystal that really has none."], "caution": "The crystal's structure or ground state is in some doubt; see the notes after the results.", "structure": {"origin_choice": 2, "cell": {"a": 8.191}, "sites": [["Ni", "16c", 0, 0, 0], ["Co", "8b", 0.375, 0.375, 0.375], ["O", "32e", 0.242, 0.242, 0.242]], "relaxed_in": "r²SCAN+U (U = 2.4 eV on Ni and 2.3 eV on Co)", "starting_structure": "a calculated one from the Materials Project"}, "values": {"band_gap_eV": 0.0, "gap_of_one_spin_eV": 5.28, "sizes_of_the_largest_moments_within_atomic_spheres_μB": {"Co": 2.95, "Ni": 1.44, "O": 0.2}}, "ground_state": {"method": "r²SCAN+U", "program": "dft", "energy_above_hull_meV_per_atom": 22, "band_gap_eV": 0.0, "magnetic_order": "ferrimagnetic"}, "notes_on_the_results": {"notes": ["It is a half-metal in HSE06: the majority spin has a gap of 5.28 eV, with the Fermi level about 1.5 eV above the gap's lower edge.", "In r²SCAN+U it is a half-metal too.", "The remaining notes are on the crystal's structure and ground state.", "The Ni and Co ions lie on a symmetry axis and, by a rough count from the net moment, may have their d level partly filled, and no run started from a Jahn–Teller distortion that alternates from ion to ion. So r²SCAN+U could have missed a gap that needs such a distortion, or an order of the orbitals or charges.", "The crystal comes out as a metal with its U, which suits insulators: a U favours moments, and an order of charges or orbitals that would open a gap can be missed."]}, "run_times": {"this_property": ["HSE06 single point with band energies, 3 runs (14 atoms, 5×5×5 k-mesh, spin-polarised): from 6.5 min (bands at 1 k-point) to 8.3 min (bands at 6 k-points) on 16 vCPUs (AMD EPYC), summing to 22 min.", "PBEsol+U single point, 6 runs (14 atoms, 16 k-points, spin-polarised): 6 to 23 s each on 4 vCPUs (AMD EPYC), summing to 84 s.", "PBEsol+U search for the lowest filling of the orbitals (14 atoms, 16 k-points, spin-polarised, light settings): 18 s on 4 vCPUs (AMD EPYC).", "Together these used 5.9 vCPU-hours."]}}